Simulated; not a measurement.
{"formula": "La6In2Sb", "space_group": "P-62m", "property": "Mössbauer parameters", "of": {"nucleus": "121Sb"}, "method": {"name": "r²SCAN", "program": "dft", "known_error": "In our tests its isomer shifts missed 16 measured ones by 0.5 mm/s on average, and its quadrupole couplings missed 83 measured ones of various elements, three of them Sb's, by 10% in the median."}, "notes": ["The parameters are for atoms at rest. Velocities are for the γ ray of 37.13 keV. The coupling is eQVzz, for the ground level's tabulated quadrupole moment Q of −543 mb (Stone, IAEA, INDC(NDS)-0833, 2021).", "The hyperfine field rests on the calculated magnetic order, leaves out its orbital and dipolar parts, and isn't given as a value. At Sb in Pd₂MnSb it was 15% too large (Phys. Rev. C 13, OSTI 7362589).", "The isomer shift is against InSb, from the density at the nucleus by a straight line that is fitted to the measured shifts of 16 sites. In our tests that line put InSb itself at +0.47 mm/s, and not at zero. How well it ranks similar crystals hasn't been tested.", "Spin–orbit coupling is left out, which can move the gradients at and beside In and Sb. In our tests it moved some heavy elements' by next to nothing, and Bi's in Bi₂Se₃ by over half.", "The gradients are those of the magnetic state, whose order, uneven filling of the orbitals or slight distortion can give a site a gradient or an asymmetry that the structure's symmetry forbids.", "The remaining notes are on the crystal's structure and ground state.", "r²SCAN can give a metal moments that are too large, or that the real one lacks, and can choose the wrong order."], "structure": {"cell": {"a": 8.863, "c": 4.616}, "sites": [["La", "3f", 0.2662, 0, 0], ["La", "3g", 0.6022, 0, 0.5], ["In", "2c", "1/3", "2/3", 0], ["Sb", "1b", 0, 0, 0.5]], "relaxed_in": "r²SCAN", "starting_structure": "a calculated one from the Alexandria database"}, "values": {"sites": {"Sb": {"isomer_shift_mm_per_s": 1.39, "quadrupole_coupling_mm_per_s": 2.1, "Vzz_1e21_V_per_m2": -4.79, "asymmetry": 0, "Vzz_axis": "along c", "contact_hyperfine_field_T": null}}}, "ground_state": {"method": "r²SCAN", "program": "dft", "energy_above_hull_meV_per_atom": 30, "magnetic_order": "ferromagnetic"}, "notes_on_the_results": {"notes": ["At Sb the calculation gives a contact hyperfine field of +8.6 T, counted as positive along the crystal's net spin moment.", "By Löwdin's projections, Sb's valence shell holds 1.50 s and 3.76 p electrons, of which the p orbital along the axis of Vzz holds 1.25 electrons, and the two across it 1.26 each on average. These counts move charge from anions to cations, so they compare only between sites with like neighbours, and to about 0.03 electron. In our tests an imbalance of under 0.2 electron followed the gradient poorly. In a few test crystals an s electron was worth about −19 mm/s of shift, and a p electron +1."]}, "run_times": {"this_property": ["r²SCAN single point with electric field gradients, 3 runs (9 atoms, spin-polarised): from 90 s (686 k-points) to 13 min (1,800 k-points) on 16 vCPUs (AMD EPYC), summing to 17 min.", "r²SCAN single point (9 atoms, 396 k-points, spin-polarised): 68 s on 16 vCPUs (AMD EPYC).", "Together these used 5.0 vCPU-hours."]}}